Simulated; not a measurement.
{"formula": "Mg5AuIn4", "space_group": "P4/mmm", "property": "relaxed structure and formation energy", "method": {"name": "r²SCAN", "program": "dft", "known_error": "On alloys and other crystals with few anions or none in our tests, it missed measured formation enthalpies by 0.05 eV per atom and volumes by 1.5% on average. Its competing phases and elements may have used any of our builds. Put on one zero, their energies agreed within 0.13 meV per atom in nine of ten, but about one magnetic run in fifty ended in another state."}, "notes": ["The values with spin–orbit coupling rest on a further run, with no atom moved. All the others leave it out.", "The hull is built from a list of measured and predicted phases of these elements, in the same method. Most of those were relaxed by a learned potential and then loosely by DFT, which in a few left the potential's cell as it was.", "In our tests the cohesive energies of 22 transition metals missed by 0.4 eV per atom on average, and a compound carries its elements' errors in proportion.", "The states at the Fermi level are averaged over about 0.1 eV.", "A label such as Mg1 counts that element's sites, in the structure's order.", "The formation energy is relative to hcp Mg, fcc Au and tetragonal In.", "Our list of phases has no other structure of this formula, so none was compared."], "caution": "Some of these results are doubtful; see the notes after them.", "structure": {"cell": {"a": 3.224, "c": 20.913}, "sites": [["Mg", "1a", 0, 0, 0], ["Mg", "2g", 0, 0, 0.2096], ["Mg", "2g", 0, 0, 0.4214], ["Au", "1d", 0.5, 0.5, 0.5], ["In", "2h", 0.5, 0.5, 0.1049], ["In", "2h", 0.5, 0.5, 0.3137]], "relaxed_in": "r²SCAN", "before_relaxation": {"source": "a calculated one from the Alexandria database", "space_group": "P4/mmm", "cell": {"a": 3.521, "c": 18.082}, "sites": [["Mg", "1a", 0, 0, 0], ["Mg", "2g", 0, 0, 0.212], ["Mg", "2g", 0, 0, 0.4188], ["Au", "1d", 0.5, 0.5, 0.5], ["In", "2h", 0.5, 0.5, 0.1055], ["In", "2h", 0.5, 0.5, 0.3131]]}}, "values": {"formation_energy_eV_per_atom": -0.23, "energy_above_hull_meV_per_atom": 11, "cohesive_energy_eV_per_atom": 2.39, "band_gap_eV": 0.0, "states_at_fermi_level_per_eV_per_atom": 0.38, "unenhanced_sommerfeld_coefficient_mJ_per_K2_per_mol_of_atoms": 0.89, "density_g_per_cm3": 5.94, "volume_Å3_per_atom": 21.74, "magnetic_order": "none", "formation_energy_with_spin_orbit_eV_per_atom": -0.235, "band_gap_with_spin_orbit_eV": 0.0, "states_at_fermi_level_with_spin_orbit_per_eV_per_atom": 0.38, "dimensions_of_bonding": 3, "is_polar": false, "nearest_neighbours_Å": {"Mg–Au": 2.81, "Mg–In": 3.15}, "neighbours": {"Mg1": "8 In at 3.16 Å and 4 Mg at 3.22 Å [cuboctahedron]", "Mg2": "8 In (4 at 3.15 and 4 at 3.16 Å) and 4 Mg at 3.22 Å [cuboctahedron]", "Mg3": "4 Au at 2.81 Å, 4 In at 3.21 Å and 5 Mg (4 at 3.22 and 1 at 3.29 Å)", "Au": "8 Mg at 2.81 Å and 4 Au at 3.22 Å [distorted cuboctahedron]", "In1": "8 Mg at 3.16 Å and 4 In at 3.22 Å [cuboctahedron]", "In2": "8 Mg (4 at 3.15 and 4 at 3.21 Å) and 4 In at 3.22 Å [cuboctahedron]"}, "shortest_distances_of_other_pairs_Å": {"Au–In": 3.9}, "lowest_mixture_of_other_formulas": [{"formula": "MgIn", "space_group": "P4/mmm", "share_of_atoms": 0.667, "formation_energy_eV_per_atom": -0.136, "structure_is_from": "the Materials Project"}, {"formula": "MgAuIn", "space_group": "F-43m", "share_of_atoms": 0.2, "formation_energy_eV_per_atom": -0.464, "structure_is_from": "Alexandria"}, {"formula": "Mg3Au", "space_group": "P6_3cm", "share_of_atoms": 0.133, "formation_energy_eV_per_atom": -0.434, "structure_is_from": "the Materials Project"}], "energy_above_that_mixture_meV_per_atom": 11}, "notes_on_the_results": {"notes": ["DFT reaches this structure both by itself and after a learned potential has taken the relaxation's first steps. No distortion of lower symmetry was looked for, except any that an order of spins or orbitals brings, so the crystal may be unstable against one.", "The crystal's relaxation moved far from the starting structure.", "The relaxed crystal is itself among the listed phases, one from Alexandria.", "No lower state came from starting with parallel or opposed spins."]}, "run_times": {"relaxation_and_ground_state": ["The learned potential PET-MAD, first guess at the structure, which DFT may not use (10 atoms): 16 s on 4 vCPUs (AMD EPYC).", "r²SCAN single point, 11 runs: from 9 s (10 atoms, 144 k-points, light settings) to 30 s (20 atoms, 72 k-points, spin-polarised, light settings) on 4 vCPUs (AMD EPYC), summing to 2.8 min.", "r²SCAN single point, 4 runs (20 atoms, spin-polarised, light settings): from 11 s (81 k-points) to 17 s (128 k-points) on 16 vCPUs (AMD EPYC), summing to 58 s.", "r²SCAN relaxation, 4 runs (10 atoms): from 7 s (196 k-points, 2 steps) to 16 s (484 k-points, 8 steps) on 16 vCPUs (AMD EPYC), summing to 46 s.", "r²SCAN relaxation (10 atoms, 64 k-points, 6 steps): 18 s on 4 vCPUs (AMD EPYC).", "r²SCAN single point with band energies (10 atoms, 196 k-points, bands at 126 k-points): 11 s on 16 vCPUs (AMD EPYC).", "r²SCAN single point with density of states (10 atoms, 98 k-points, 784-point k-mesh for the density of states): 19 s on 4 vCPUs (AMD EPYC).", "r²SCAN+SOC single point with density of states (10 atoms, 98 k-points, 784-point k-mesh for the density of states): 21 s on 16 vCPUs (AMD EPYC).", "Together these used 51 vCPU-minutes."]}}